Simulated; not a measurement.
{"series": "addition to dangling bonds, as the reaction changes (crystal: Ge; face: (001)-2×1; cover of the other sites: none; at neighbouring atoms of two dimers in one row (bare Ge and bare Ge))", "what_changes": "the reaction", "about": "These values are gathered from the members' own records, and the series may have further members that aren't given here. A pair of members is compared in the methods that have both. The methods disagree on it if two put it in opposite orders, each by more than any stated margin, and it's otherwise too close to tell if one is within that margin. Signs are counted likewise. A percentage is null where the mean size is within the margin. Agreement between methods doesn't show that they're right.", "quantities": [{"quantity": "the largest rise on the whole way from the reactants to the products, any desorption included, in eV", "methods_and_checks": ["Plane-wave PAW DFT on slabs in the DFT code, with no zero-point terms. A learned potential proposed the structures, r²SCAN+rVV10 converged them, and any other method is a single point on those. This sort of step missed our check against measurements. Against the measured activation energy of acetylene's sticking on Si(001), with zero-point terms added and the lowest of our mechanisms, r²SCAN+rVV10 was 0.50 eV too low (311% of its size). On the same structures the error was 0.48 eV (302%) in HSE06-D3(BJ), 0.41 eV (255%) in rev-vdW-DF2, 0.01 eV (6%) in RPBE. An apparent activation energy of sticking is only a rough measure of the saddle's energy from the gas. RPBE has no dispersion term, so can put a state that dispersion binds, as it does a large adsorbed molecule, far too high. The methods' agreement is therefore also counted without it."], "members": [{"member": "C₂H₂(g) → C₂H₂*", "note": "Its value was withheld."}, {"member": "C₂H₄(g) → C₂H₄*", "r²SCAN+rVV10": 0.36, "HSE06-D3(BJ)": 0.43, "rev-vdW-DF2": 0.32, "RPBE": 0.26}, {"member": "GeCl₂(g) → GeCl₂*", "note": "A path with no barrier was found. The rise from the adsorbed complex is unknown."}, {"member": "GeH₂(g) → GeH₂*", "note": "No saddle was found.", "r²SCAN+rVV10": 0.0}, {"member": "SiCl₂(g) → SiCl₂*", "note": "No saddle was found.", "r²SCAN+rVV10": 0.0}, {"member": "SiH₂(g) → SiH₂*", "note": "No saddle was found. Its own record lists a doubt.", "r²SCAN+rVV10": 0.0}, {"member": "SnCl₂(g) → SnCl₂*", "note": "Its value was withheld."}]}, {"quantity": "the saddle's energy from the gas, in eV", "methods_and_checks": ["Plane-wave PAW DFT on slabs in the DFT code, with no zero-point terms. A learned potential proposed the structures, r²SCAN+rVV10 converged them, and any other method is a single point on those. This sort of step missed our check against measurements. Against the measured activation energy of acetylene's sticking on Si(001), with zero-point terms added and the lowest of our mechanisms, r²SCAN+rVV10 was 0.50 eV too low (311% of its size). On the same structures the error was 0.48 eV (302%) in HSE06-D3(BJ), 0.41 eV (255%) in rev-vdW-DF2, 0.01 eV (6%) in RPBE. An apparent activation energy of sticking is only a rough measure of the saddle's energy from the gas. RPBE has no dispersion term, so can put a state that dispersion binds, as it does a large adsorbed molecule, far too high. The methods' agreement is therefore also counted without it."], "members": [{"member": "C₂H₂(g) → C₂H₂*", "note": "Its value was withheld."}, {"member": "C₂H₄(g) → C₂H₄*", "r²SCAN+rVV10": -0.38, "HSE06-D3(BJ)": -0.3, "rev-vdW-DF2": -0.25, "RPBE": 0.2}, {"member": "GeCl₂(g) → GeCl₂*", "note": "A path with no barrier was found."}, {"member": "GeH₂(g) → GeH₂*", "note": "A path with no barrier was found."}, {"member": "SiCl₂(g) → SiCl₂*", "note": "A path with no barrier was found."}, {"member": "SiH₂(g) → SiH₂*", "note": "A path with no barrier was found."}, {"member": "SnCl₂(g) → SnCl₂*", "note": "Its own record lists a doubt. Its saddle is very loose, or another motion's.", "r²SCAN+rVV10": -1.61, "HSE06-D3(BJ)": -1.71, "rev-vdW-DF2": -1.32, "RPBE": -0.69}], "agreement": {"margin": 0.03, "all methods but RPBE": {"on_each_member's_sign": {"agree": 2, "disagree": 0}, "on_each_pair's_order": {"agree": 1, "disagree": 0}}, "all methods": {"on_each_member's_sign": {"agree": 1, "disagree": 1}, "on_each_pair's_order": {"agree": 1, "disagree": 0}}, "HSE06-D3(BJ) against r²SCAN+rVV10": {"on_each_member's_sign": {"agree": 2, "disagree": 0}, "on_each_pair's_order": {"agree": 1, "disagree": 0}, "mean_difference": -0.01, "mean_absolute_difference_as_percent_of_the_mean_size": 9.0, "mean_absolute_difference_in_changes_between_members_as_percent_of_their_mean_size": 14.6}, "rev-vdW-DF2 against r²SCAN+rVV10": {"on_each_member's_sign": {"agree": 2, "disagree": 0}, "on_each_pair's_order": {"agree": 1, "disagree": 0}, "mean_difference": 0.21, "mean_absolute_difference_as_percent_of_the_mean_size": 21.1, "mean_absolute_difference_in_changes_between_members_as_percent_of_their_mean_size": 13.0}, "RPBE against r²SCAN+rVV10": {"on_each_member's_sign": {"agree": 1, "disagree": 1}, "on_each_pair's_order": {"agree": 1, "disagree": 0}, "mean_difference": 0.75, "mean_absolute_difference_as_percent_of_the_mean_size": 75.4, "mean_absolute_difference_in_changes_between_members_as_percent_of_their_mean_size": 27.6}}}, {"quantity": "the adsorption energy, in eV", "methods_and_checks": ["Plane-wave PAW DFT on slabs in the DFT code, with no zero-point terms. A learned potential proposed the structures, r²SCAN+rVV10 converged them, and any other method is a single point on those. This sort of step missed our check against measurements. Against the measured activation energy of acetylene's sticking on Si(001), with zero-point terms added and the lowest of our mechanisms, r²SCAN+rVV10 was 0.50 eV too low (311% of its size). On the same structures the error was 0.48 eV (302%) in HSE06-D3(BJ), 0.41 eV (255%) in rev-vdW-DF2, 0.01 eV (6%) in RPBE. An apparent activation energy of sticking is only a rough measure of the saddle's energy from the gas. RPBE has no dispersion term, so can put a state that dispersion binds, as it does a large adsorbed molecule, far too high. The methods' agreement is therefore also counted without it."], "members": [{"member": "C₂H₂(g) → C₂H₂*", "r²SCAN+rVV10": -0.53, "HSE06-D3(BJ)": -0.55, "rev-vdW-DF2": -0.4, "RPBE": 0.01}, {"member": "C₂H₄(g) → C₂H₄*", "r²SCAN+rVV10": -0.74, "HSE06-D3(BJ)": -0.73, "rev-vdW-DF2": -0.57, "RPBE": -0.06}, {"member": "GeCl₂(g) → GeCl₂*", "note": "The gas was only found bound by one of the step's own new bonds."}, {"member": "SnCl₂(g) → SnCl₂*", "note": "The gas was only found bound by one of the step's own new bonds."}], "agreement": {"margin": 0.03, "all methods but RPBE": {"on_each_member's_sign": {"agree": 2, "disagree": 0}, "on_each_pair's_order": {"agree": 1, "disagree": 0}}, "all methods": {"on_each_member's_sign": {"agree": 1, "disagree": 0, "too_close_to_tell": 1}, "on_each_pair's_order": {"agree": 1, "disagree": 0}}, "HSE06-D3(BJ) against r²SCAN+rVV10": {"on_each_member's_sign": {"agree": 2, "disagree": 0}, "on_each_pair's_order": {"agree": 1, "disagree": 0}, "mean_difference": -0.005, "mean_absolute_difference_as_percent_of_the_mean_size": 2.4, "mean_absolute_difference_in_changes_between_members_as_percent_of_their_mean_size": 14.3}, "rev-vdW-DF2 against r²SCAN+rVV10": {"on_each_member's_sign": {"agree": 2, "disagree": 0}, "on_each_pair's_order": {"agree": 1, "disagree": 0}, "mean_difference": 0.15, "mean_absolute_difference_as_percent_of_the_mean_size": 23.6, "mean_absolute_difference_in_changes_between_members_as_percent_of_their_mean_size": 19.0}, "RPBE against r²SCAN+rVV10": {"on_each_member's_sign": {"agree": 1, "disagree": 0, "too_close_to_tell": 1}, "on_each_pair's_order": {"agree": 1, "disagree": 0}, "mean_difference": 0.61, "mean_absolute_difference_as_percent_of_the_mean_size": 96.1, "mean_absolute_difference_in_changes_between_members_as_percent_of_their_mean_size": 66.7}}}, {"quantity": "the reaction energy, in eV", "methods_and_checks": ["Plane-wave PAW DFT on slabs in the DFT code, with no zero-point terms. A learned potential proposed the structures, r²SCAN+rVV10 converged them, and any other method is a single point on those. This sort of step missed our check against measurements. Against the measured activation energy of acetylene's sticking on Si(001), with zero-point terms added and the lowest of our mechanisms, r²SCAN+rVV10 was 0.50 eV too low (311% of its size). On the same structures the error was 0.48 eV (302%) in HSE06-D3(BJ), 0.41 eV (255%) in rev-vdW-DF2, 0.01 eV (6%) in RPBE. An apparent activation energy of sticking is only a rough measure of the saddle's energy from the gas. RPBE has no dispersion term, so can put a state that dispersion binds, as it does a large adsorbed molecule, far too high. The methods' agreement is therefore also counted without it."], "members": [{"member": "C₂H₂(g) → C₂H₂*", "r²SCAN+rVV10": -1.81, "HSE06-D3(BJ)": -1.77, "rev-vdW-DF2": -1.52, "RPBE": -1.09}, {"member": "C₂H₄(g) → C₂H₄*", "r²SCAN+rVV10": -1.2, "HSE06-D3(BJ)": -1.16, "rev-vdW-DF2": -0.88, "RPBE": -0.38}, {"member": "GeCl₂(g) → GeCl₂*", "r²SCAN+rVV10": -1.61, "HSE06-D3(BJ)": -1.66, "rev-vdW-DF2": -1.26, "RPBE": -0.66}, {"member": "GeH₂(g) → GeH₂*", "r²SCAN+rVV10": -2.55, "HSE06-D3(BJ)": -2.48, "rev-vdW-DF2": -2.15, "RPBE": -1.75}, {"member": "SiCl₂(g) → SiCl₂*", "r²SCAN+rVV10": -2.25, "HSE06-D3(BJ)": -2.29, "rev-vdW-DF2": -1.83, "RPBE": -1.27}, {"member": "SiH₂(g) → SiH₂*", "note": "Its own record lists a doubt.", "r²SCAN+rVV10": -3.06, "HSE06-D3(BJ)": -3.01, "rev-vdW-DF2": -2.68, "RPBE": -2.33}, {"member": "SnCl₂(g) → SnCl₂*", "note": "Other bonds changed too, so its value isn't this step's."}], "agreement": {"margin": 0.03, "all methods but RPBE": {"on_each_member's_sign": {"agree": 6, "disagree": 0}, "on_each_pair's_order": {"agree": 15, "disagree": 0}}, "all methods": {"on_each_member's_sign": {"agree": 6, "disagree": 0}, "on_each_pair's_order": {"agree": 15, "disagree": 0}}, "HSE06-D3(BJ) against r²SCAN+rVV10": {"on_each_member's_sign": {"agree": 6, "disagree": 0}, "on_each_pair's_order": {"agree": 15, "disagree": 0}, "mean_difference": 0.0183, "mean_absolute_difference_as_percent_of_the_mean_size": 2.3, "mean_absolute_difference_in_changes_between_members_as_percent_of_their_mean_size": 6.9}, "rev-vdW-DF2 against r²SCAN+rVV10": {"on_each_member's_sign": {"agree": 6, "disagree": 0}, "on_each_pair's_order": {"agree": 15, "disagree": 0}, "mean_difference": 0.36, "mean_absolute_difference_as_percent_of_the_mean_size": 17.3, "mean_absolute_difference_in_changes_between_members_as_percent_of_their_mean_size": 7.3}, "RPBE against r²SCAN+rVV10": {"on_each_member's_sign": {"agree": 6, "disagree": 0}, "on_each_pair's_order": {"agree": 15, "disagree": 0}, "mean_difference": 0.833, "mean_absolute_difference_as_percent_of_the_mean_size": 40.1, "mean_absolute_difference_in_changes_between_members_as_percent_of_their_mean_size": 15.8}}}]}